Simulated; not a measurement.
{"formula": "Cs2MgZnSb2", "space_group": "Ibam", "property": "Mössbauer parameters", "of": {"nucleus": "121Sb"}, "method": {"name": "r²SCAN+rVV10", "program": "dft", "known_error": "In our tests its isomer shifts missed 16 measured ones by 0.5 mm/s on average, and its quadrupole couplings missed 83 measured ones of various elements, three of them Sb's, by 10% in the median."}, "notes": ["The parameters are for atoms at rest. Velocities are for the γ ray of 37.13 keV. The coupling is eQVzz, for the ground level's tabulated quadrupole moment Q of −543 mb (Stone, IAEA, INDC(NDS)-0833, 2021).", "The isomer shift is against InSb, from the density at the nucleus by a straight line that is fitted to the measured shifts of 16 sites. In our tests that line put InSb itself at +0.47 mm/s, and not at zero. How well it ranks similar crystals hasn't been tested.", "Spin–orbit coupling is left out, which can move the gradients at and beside Sb. In our tests it moved some heavy elements' by next to nothing, and Bi's in Bi₂Se₃ by over half.", "The remaining notes are on the crystal's structure and ground state.", "The ground state's two gaps alone don't show whether spin–orbit coupling has inverted the bands.", "With spin–orbit coupling a gap in r²SCAN+rVV10 is usually too narrow, unless the bands are inverted, so it needn't be nearer the real one than the gap without."], "caution": "The crystal's structure or ground state is in some doubt; see the notes after the results.", "structure": {"cell": {"a": 6.772, "b": 17.677, "c": 6.807}, "sites": [["Cs", "8j", 0.2504, 0.3224, 0], ["Mg", "4a", 0, 0, 0.25], ["Zn", "4b", 0.5, 0, 0.25], ["Sb", "8j", 0.237, 0.5873, 0]], "relaxed_in": "r²SCAN+rVV10", "starting_structure": "a calculated one from the Alexandria database"}, "values": {"sites": {"Sb": {"isomer_shift_mm_per_s": 0.94, "quadrupole_coupling_mm_per_s": 3.07, "Vzz_1e21_V_per_m2": -7.01, "asymmetry": 0.29, "Vzz_axis": "at 85° to its shortest bond (to Zn)"}}}, "ground_state": {"method": "r²SCAN+rVV10", "program": "dft", "energy_above_hull_meV_per_atom": 28, "magnetic_order": "none"}, "notes_on_the_results": {"notes": ["By Löwdin's projections, Sb's valence shell holds 1.68 s and 4.38 p electrons, of which the p orbital along the axis of Vzz holds 1.50 electrons, and the two across it 1.44 each on average. These counts move charge from anions to cations, so they compare only between sites with like neighbours, and to about 0.03 electron. In our tests an imbalance of under 0.2 electron followed the gradient poorly. In a few test crystals an s electron was worth about −19 mm/s of shift, and a p electron +1.", "The remaining notes are on the crystal's structure and ground state.", "In r²SCAN+rVV10, a gap as narrow as this crystal's is often half the real one, or less."]}, "run_times": {"this_property": ["r²SCAN+rVV10 single point with electric field gradients (12 atoms, 120 k-points): 36 s on 4 vCPUs (Intel Xeon).", "r²SCAN+rVV10 single point (12 atoms, 120 k-points): 55 s on 4 vCPUs (Intel Xeon).", "Together these used 6.1 vCPU-minutes."]}}